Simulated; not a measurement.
{"formula": "Sr2MgCu4Zn3", "space_group": "P-4m2", "property": "plasma frequency and Fermi velocity", "method": {"name": "r²SCAN", "program": "The DFT code and BoltzTraP2 26.3.1", "known_error": "In our tests on 28 metals, its plasma frequencies missed the measured ones by 13% in the median and were mostly too high, most of all in the magnets Fe and FeSn, at 1.7 and 2.6 times the measured."}, "notes": ["BoltzTraP2 interpolated the bands from 270 irreducible k-points. The sums over the Fermi surface are at 300 K, without spin–orbit coupling. The plasma frequency is Drude's, unscreened. All electrons are taken to have one mean free path λ, which isn't calculated. Correlations that make electrons heavier are left out."], "structure": {"cell": {"a": 4.331, "c": 10.374}, "sites": [["Sr", "2g", 0, 0.5, 0.2661], ["Mg", "1a", 0, 0, 0], ["Cu", "1c", 0.5, 0.5, 0.5], ["Cu", "1d", 0, 0, 0.5], ["Cu", "2g", 0, 0.5, 0.856], ["Zn", "1b", 0.5, 0.5, 0], ["Zn", "2g", 0, 0.5, 0.6138]], "relaxed_in": "r²SCAN", "starting_structure": "a calculated one from the Alexandria database"}, "values": {"plasma_frequency_eV": 5.31, "rms_fermi_velocity_1e5_m_per_s": 6.66, "resistivity_times_mean_free_path_1e-16_ohm_m2": 12.9, "lowest_plasma_frequency_eV": 4.87, "highest_plasma_frequency_eV": 5.52, "resistivity_times_mean_free_path_along_best_axis_1e-16_ohm_m2": 11.6, "resistivity_times_mean_free_path_along_worst_axis_1e-16_ohm_m2": 16.6}, "ground_state": {"method": "r²SCAN", "program": "dft", "energy_above_hull_meV_per_atom": 77, "magnetic_order": "none"}, "notes_on_the_results": {"notes": ["The plasma frequency is 5.52 eV in the ab plane and 4.87 along c, with a root mean square of 5.31. On their own k-mesh, these sums have 0.47 states per eV and atom at the Fermi level.", "The resistivity times λ is 11.6 × 10⁻¹⁶ Ω m² in the ab plane and 16.6 along c, with a harmonic mean of 12.9."]}, "run_times": {"this_property": ["r²SCAN single point with band energies (10 atoms, 256 k-points, bands at 50 k-points): 32 s on 4 vCPUs (AMD EPYC).", "r²SCAN single point with band energies, 4 runs (10 atoms, 256 k-points): from 19 s (bands at 115 k-points) to 35 s (bands at 320 k-points) on 16 vCPUs (AMD EPYC), summing to 1.7 min.", "BoltzTraP2, band interpolation and Boltzmann transport, 3 runs (10 atoms, 10 bands): from 7 s (50 irreducible k-points) to 9 s (270 irreducible k-points) on 4 vCPUs (AMD EPYC), summing to 24 s.", "Together these used 31 vCPU-minutes."]}}